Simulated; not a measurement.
{"formula": "YZrNi4Ga2", "space_group": "P-6m2", "property": "plasma frequency and Fermi velocity", "method": {"name": "r²SCAN", "program": "The DFT code and BoltzTraP2 26.3.1", "known_error": "In our tests on 28 metals, its plasma frequencies missed the measured ones by 13% in the median and were mostly too high, most of all in the magnets Fe and FeSn, at 1.7 and 2.6 times the measured."}, "notes": ["BoltzTraP2 interpolated the bands from 150 irreducible k-points. The sums over the Fermi surface are at 300 K, without spin–orbit coupling. The plasma frequency is Drude's, unscreened. All electrons are taken to have one mean free path λ, which isn't calculated. Correlations that make electrons heavier are left out."], "values": {"plasma_frequency_eV": 4.28, "rms_fermi_velocity_1e5_m_per_s": 4.01, "resistivity_times_mean_free_path_1e-16_ohm_m2": 11.7, "lowest_plasma_frequency_eV": 2.92, "highest_plasma_frequency_eV": 4.82, "resistivity_times_mean_free_path_along_best_axis_1e-16_ohm_m2": 9.78, "resistivity_times_mean_free_path_along_worst_axis_1e-16_ohm_m2": 19.4}, "structure": {"cell": {"a": 4.086, "c": 8.438}, "sites": [["Y", "1a", 0, 0, 0], ["Zr", "1d", "1/3", "2/3", 0.5], ["Ni", "2g", 0, 0, 0.342], ["Ni", "2h", "1/3", "2/3", 0.1913], ["Ga", "2i", "2/3", "1/3", 0.2603]], "relaxed_in": "r²SCAN", "starting_structure": "a calculated one from the Open Quantum Materials Database"}, "ground_state": {"method": "r²SCAN", "program": "dft", "energy_above_hull_meV_per_atom": 19, "magnetic_order": "none"}, "notes_on_the_results": {"notes": ["The plasma frequency is 4.82 eV in the ab plane and 2.92 along c, with a root mean square of 4.28. On their own k-mesh, these sums have 0.66 states per eV and atom at the Fermi level.", "The resistivity times λ is 9.78 × 10⁻¹⁶ Ω m² in the ab plane and 19.4 along c, with a harmonic mean of 11.7."]}, "run_times": {"this_property": ["r²SCAN single point with band energies, 2 runs (8 atoms, 500 k-points): 25 s (bands at 76 k-points) and 34 s (bands at 150 k-points) on 4 vCPUs (AMD EPYC).", "r²SCAN single point with band energies (8 atoms, 500 k-points, bands at 320 k-points): 17 s on 16 vCPUs (AMD EPYC).", "BoltzTraP2, band interpolation and Boltzmann transport, 2 runs (8 atoms, 5 bands): 5 s (76 irreducible k-points) and 7 s (150 irreducible k-points) on 4 vCPUs (AMD EPYC).", "Together these used 9.3 vCPU-minutes."]}}